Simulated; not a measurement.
{"formula": "AgCdInSe3", "space_group": "Cm", "property": "lattice thermal conductivity", "of": {"temperature_K": 300}, "method": {"name": "the phonons' Boltzmann equation with three-phonon, four-phonon and isotope scattering, and wave-like tunnelling between branches, on forces from r²SCAN+rVV10", "program": "The DFT code, phono3py 4.13 and FourPhonon 1.3, with our own scripts for the force constants", "known_error": "In our test of r²SCAN near 300 K on 7 crystals with such strongly damped phonons, it was typically a factor of 1.4 from the measured value, and mostly too low."}, "notes": ["The crystal is taken as perfectly ordered, and any mixing of its elements on one kind of site, as in a solid solution, would usually lower the conductivity, and greatly if their masses differ widely.", "The conductivity is a mean over directions, for the perfect lattice as it is at 0 K, whether or not that survives to this temperature.", "The force constants were fitted to the forces in 244 randomly displaced supercells, without the long-range forces of Born charges, for which the crystal's gap in r²SCAN+rVV10 is too narrow.", "The strongest bonds set the cubic forces' share, which says little of a loosely held atom.", "The carriers' medians are weighted by the heat that each mode carries, and that of the free path needn't be the product of the other two. These medians follow whichever modes still carry the heat, so more scattering can raise them.", "Branches are counted from the lowest at each wavevector.", "The phonons' mesh has 2,210 wavevectors, and a listed mode's share of the heat is that of all its equivalent wavevectors together. The modes nearest Γ also stand for the longer waves that the mesh misses, so their shares, and those of the lowest frequencies, depend on the mesh. The four-phonon rates are sampled at random, so the lifetime and share of a mode that is scattered mostly that way can be far off.", "Tunnelling between branches is in the conductivity, and is left out of the shares of the heat and of the medians.", "The grains' walls are taken to scatter every phonon. The values by axis within one grain have the bulk crystal's tunnelling.", "An element's sites are numbered in the order in which the structure lists them.", "Wavevectors q are in the reciprocal axes of the conventional cell.", "The remaining notes are on the crystal's structure and ground state.", "r²SCAN+rVV10 puts Cu's and Ag's filled d levels too high, so such a compound's gap is typically 0.6 to 1.1 eV too narrow, and can close."], "caution": "Some of these results are doubtful; see the notes after them.", "values": {"conductivity_W_per_m_K": 0.8, "conductivity_by_axis_W_per_m_K": {"a": 0.64, "b": 1.1, "c": 0.67}, "isotopically_pure_conductivity_W_per_m_K": 0.8, "conductivity_in_100_nm_grains_W_per_m_K": 0.67, "conductivity_by_axis_within_one_100_nm_grain_W_per_m_K": {"a": 0.55, "b": 0.92, "c": 0.53}, "frequency_below_which_heat_is_carried_in_100_nm_grains_cm-1": {"50%": 39, "90%": 100}, "percent_of_heat_by_the_lowest_three_branches_in_100_nm_grains": 41, "lattice_thermal_diffusivity_mm2_per_s": 0.56, "isochoric_heat_capacity_MJ_per_m3_K": 1.43, "heat_carriers": {"median_free_path_nm": 5.9, "median_speed_km_per_s": 1.4, "median_lifetime_ps": 5.3, "percent_of_heat_capacity_that_carries_half_the_heat": 2.6}, "frequency_below_which_heat_is_carried_cm-1": {"50%": 32, "90%": 97}, "percent_of_heat_by_frequency_cm-1": {"0 to 20": 32, "20 to 40": 27, "40 to 60": 17, "60 to 80": 8, "80 to 100": 8, "100 to 120": 5, "over 120": 3}, "percent_of_heat_by_branch": {"1": 17, "2": 25, "3": 7, "4": 12, "5": 6, "6": 8, "7 to 18": 25}, "modes_that_carry_the_most_heat": [{"branch": 1, "at": "q = (2/13, 0, −1/13)", "equivalent_wavevectors": 2, "frequency_cm-1": 7, "speed_km_per_s": 1.8, "lifetime_ps": 140, "percent_of_heat": 2.5}, {"branch": 2, "at": "q = (0, 1/17, 0)", "equivalent_wavevectors": 2, "frequency_cm-1": 7, "speed_km_per_s": 1.7, "lifetime_ps": 130, "percent_of_heat": 2.3}, {"branch": 1, "at": "q = (3/65, 1/17, 1/13)", "equivalent_wavevectors": 4, "frequency_cm-1": 8, "speed_km_per_s": 1.3, "lifetime_ps": 87, "percent_of_heat": 1.6}, {"branch": 2, "at": "q = (1/5, 0, 0)", "equivalent_wavevectors": 2, "frequency_cm-1": 9, "speed_km_per_s": 1.8, "lifetime_ps": 69, "percent_of_heat": 1.4}, {"branch": 4, "at": "q = (3/65, 1/17, 1/13)", "equivalent_wavevectors": 4, "frequency_cm-1": 26, "speed_km_per_s": 2.8, "lifetime_ps": 16, "percent_of_heat": 1.2}, {"branch": 4, "at": "q = (2/13, 1/17, −1/13)", "equivalent_wavevectors": 4, "frequency_cm-1": 25, "speed_km_per_s": 2.8, "lifetime_ps": 14, "percent_of_heat": 1.1}, {"branch": 2, "at": "q = (3/65, 1/17, 1/13)", "equivalent_wavevectors": 4, "frequency_cm-1": 13, "speed_km_per_s": 1.7, "lifetime_ps": 37, "percent_of_heat": 1.1}, {"branch": 2, "at": "q = (2/13, 1/17, −1/13)", "equivalent_wavevectors": 4, "frequency_cm-1": 10, "speed_km_per_s": 1.6, "lifetime_ps": 37, "percent_of_heat": 1.0}], "heat_capacity_weighted_anharmonic_linewidth_percent_of_frequency": 5.3, "that_linewidth_without_four_phonon_scattering_percent": 3.1, "cubic_forces_at_classical_thermal_displacements_percent_of_harmonic": 24, "four_phonon_percent_of_heat_carrying_phonons_scattering": 42, "tunnelling_percent_of_conductivity": 13}, "structure": {"cell": {"a": 14.222, "b": 4.262, "c": 6.125, "beta": 115.62}, "sites": [["Ag", "2a", 0, 0, 0], ["Cd", "2a", 0.3344, 0, 0.3319], ["In", "2a", 0.6626, 0, 0.6458], ["Se", "2a", 0.1652, 0, 0.9042], ["Se", "2a", 0.4988, 0, 0.2459], ["Se", "2a", 0.831, 0, 0.5826]], "relaxed_in": "r²SCAN+rVV10", "starting_structure": "a calculated one, made by putting other elements into a structure from the Materials Project or the Crystallography Open Database and relaxing it with the learned potential PET-OMat"}, "ground_state": {"method": "r²SCAN+rVV10", "program": "dft", "energy_above_hull_meV_per_atom": 14, "magnetic_order": "none"}, "notes_on_the_results": {"notes": ["The conductivity would be 116% higher without four-phonon scattering, and 2% lower in the relaxation-time approximation. The rise without four-phonon scattering is more than those collisions' share suggests, partly since it rests on modes with little other scattering, which are sampled coarsely.", "Our own correction for the longest sound waves, which phono3py's mesh samples poorly, gives 8% of the conductivity.", "Tunnelling isn't calculated again for the mean values without four-phonon scattering, with one isotope of each element and in grains, but is held at 0.10 W/(m K).", "By the fitted force constants, the lowest optical mode at Γ is 21 cm⁻¹, moving the atoms mostly along b, with 46% of its kinetic energy on Ag, 31% on Se (19% on Se2) and 18% on Cd; and the lowest mode of the waves that double the cell, at the zone-boundary point q = (1, 0, 0), is 16 cm⁻¹, moving the atoms mostly along b, with 54% of its kinetic energy on Ag and 35% on Se (27% on Se2). Under 40 cm⁻¹ the fit can be off by tens of cm⁻¹, and can hide a weak instability.", "At 300 K its phonons are strongly damped. Heat then also shifts their frequencies, which is left out, and can change the value by a third or more.", "A separate calculation of its harmonic spectrum, by frozen waves, found no imaginary mode at its own wavevectors."]}, "run_times": {"this_property": ["Drawing of randomly displaced supercells: 1 s on 4 vCPUs (Intel Xeon).", "r²SCAN+rVV10 single point, 203 runs: from 17 s (18 atoms, 32 k-points) to 7.4 min (30 atoms, 32 k-points) on 4 vCPUs, summing to 4.5 h.", "r²SCAN+rVV10 single point, 29 runs: from 10 s (18 atoms, 48 k-points) to 40 s (30 atoms, 36 k-points) on 16 vCPUs, summing to 9.3 min.", "r²SCAN+rVV10 single point, 16 runs: from 3 s (30 atoms, 3×3×3 k-mesh) to 4 s (30 atoms, 32 k-points) on one H100 GPU, summing to 59 s.", "phono3py and FourPhonon, phonon Boltzmann transport with three-phonon scattering and randomly sampled four-phonon processes, after a fit of force constants to given forces (6 atoms, 2,210 three-phonon q-points): 6.1 min on 16 vCPUs (AMD EPYC).", "Together these used 22 vCPU-hours and 59 s of an H100."]}}